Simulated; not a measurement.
{"formula": "Y2ZnS4", "space_group": "Pnma", "property": "point defect", "of": {"defect": "Y vacancy", "site": ["Y", "4c", 0.2336, 0.25, 0.4947]}, "method": {"name": "HSE06 supercell at one k-point, with the atoms held where r²SCAN left them after a search in PBEsol, and corrected for its size", "program": "VASP 6.6.1, with our DFT code for the band gap and the permittivities, and pydefect 0.10.1 for the correction", "known_error": "This sort of defect wasn't checked systematically, but donors' levels deeper than 0.1 eV were 0.3 eV from measured ones on average, and anion vacancies' 0.5 eV; it binds localised holes less deeply than our study in r²SCAN, by up to 2 eV in the widest gaps."}, "notes": ["At a charge of −1 or above, the vacancy's holes can bond the anions around it in many ways. So further starting structures brought those anions together, or moved one towards the empty site. The most promising new structures, if any, were also relaxed in r²SCAN, and count where it finds them clearly lower. A still lower one isn't ruled out.", "The remaining notes are on the crystal's structure and ground state.", "The gap in r²SCAN is typically 20 to 30% too narrow, by our tests."], "caution": "Some of these results are doubtful; see the notes after them.", "structure": {"cell": {"a": 13.518, "b": 7.892, "c": 6.306}, "sites": [["Y", "4a", 0, 0, 0], ["Y", "4c", 0.2336, 0.25, 0.4947], ["Zn", "4c", 0.4081, 0.25, 0.912], ["S", "4c", 0.0687, 0.25, 0.7414], ["S", "4c", 0.4096, 0.25, 0.2738], ["S", "8d", 0.1679, 0.5158, 0.2463]], "relaxed_in": "r²SCAN", "starting_structure": "a calculated one from the Materials Project"}, "values": {"host_band_gap_eV": 3.38, "stable_charges": null, "transition_levels": [{"charges": "+3/+1", "above_valence_band_eV": null, "below_conduction_band_eV": null}, {"charges": "+1/-3", "above_valence_band_eV": 1.35, "below_conduction_band_eV": 2.03}]}, "ground_state": {"method": "r²SCAN", "program": "our DFT code", "energy_above_hull_meV_per_atom": 17, "magnetic_order": "none"}, "notes_on_the_results": {"notes": ["Charges from +3 to −3 were calculated, in a supercell of 56 atoms whose images lie 10.1 Å apart. There, at one mean-value k-point, away from Γ, VASP relaxed 59 defect structures with PBEsol, and then, with r²SCAN, the best at each charge that the defect held. A relaxation stops, often at its first step in the second functional, once it is predicted to gain under 4 meV more in the first or 8 meV in the second, and that gain is counted. One that runs out of steps may have up to 50 meV left. The size correction (after Kumagai and Oba) uses a static permittivity of 11.8 to 14.0 by axis. Of two sites it is on the one that is lowest at a charge of −3, by 0.19 eV in PBEsol. Its other charges were started only there, and on another site its levels may differ.", "VASP then ran HSE06 on seven of the defect's structures and on the perfect cell, with the atoms held. Those are the states that were stable in r²SCAN or might become so, and the hybrid hasn't tested any other charge. The valence-band top is the perfect cell's highest level, moved by r²SCAN's step from its k-point to the true top, and the gap of 3.4 eV is HSE06's by our DFT code.", "As the Fermi level rises through the gap, the defect's charge seems to go from +3 to +1, then −3. (+3/+1) isn't settled: at a charge of +2, its electron might trap itself in so polar a crystal, and no distortion that would trap it was calculated. Whatever that state's energy, the charges +3 and +1 cross 0.30 eV above the valence-band top and 3.08 eV below the conduction-band bottom. The charge of +1 may not be stable at all, since the state at a charge of +2 may lie lower. (+1/−3) lies 1.35 eV above the valence-band top and 2.03 eV below the conduction-band bottom. It takes more than one electron at once (negative U), and there the charge 0 lies 0.30 eV higher, −1 lies 0.04 eV higher and −2 lies 0.17 eV higher.", "Counting from the valence-band top, the study from r²SCAN's energies, in the same gap, has (+3/+1) unsettled at 0.34 eV; (+1/−2) at 1.19 eV; (−2/−3) at 1.45 eV. That study's energy at a charge of −2 isn't plain r²SCAN's, whose self-interaction tends to spread a carrier. The trapped hole's energy is taken from its orbital, as calculated in the same structure without that carrier.", "At a charge of −3, its 6 nearest S (at first 2.72 to 2.78 Å away) move by up to 0.2 Å outwards. At a charge of +1, one S atom nearby moves 2.4 Å, into the empty site, and then has 2 S at 2.09 to 2.14 Å. At a charge of +3, one S atom nearby moves 3.2 Å, into the empty site, and then has 3 S at 1.98 to 2.34 Å.", "With self-interaction taken out, the study in r²SCAN traps a hole 1.45 eV from the valence-band top, at a charge of −2. Methods can differ by half an eV or more on such a carrier, even on one structure.", "At a charge of +3 it has in effect become S on Y's site beside a vacancy of S. No barrier to that change was calculated, so a plain vacancy may persist, with other levels. Only the nearest neighbours are listed, so longer bonds may be left out.", "The study in r²SCAN has these doubts, which the hybrid hasn't tested. With the Fermi level at the valence-band top, Zn on Y's site and a distant vacancy of Zn together cost 0.8 eV less, so there this vacancy may turn into such a pair.", "HSE06 often makes so wide a gap too narrow, by a few tenths of an eV or, in the widest, by over 2 eV, so levels may lie further from one edge or both than is given, and one just inside the true gap may be missed.", "The remaining notes are on the crystal's structure and ground state.", "Learned potentials relaxed some other structures of this formula and put them higher, and DFT didn't calculate them, so one may still be lower."]}, "run_times": {"this_property": ["Our DFT code, r²SCAN single point (28 atoms, 18 k-points): 12 s on 4 vCPUs (AMD EPYC 9R45).", "Our DFT code, HSE06 single point (28 atoms, 18 k-points): 1.9 min on 32 vCPUs (AMD EPYC).", "Our DFT code, r²SCAN single point with band energies (28 atoms, 32 k-points, bands at 4 k-points): 35 s on 4 vCPUs (Intel Xeon 6975P-C).", "Our DFT code, r²SCAN DFPT Γ-point phonons, permittivity and Born charges with their ground state (28 atoms, 24 k-points, further k-points of its own for the field's response): 6.5 min on 16 vCPUs (AMD EPYC).", "pydefect, finite-size charge corrections, 77 runs: 2 to 4 s each on 4 vCPUs, summing to 2.8 min.", "Its runs, timed or not, include those on the perfect crystal, and the semilocal search for the defect's structures."]}}